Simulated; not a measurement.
{"formula": "Co5ZnAl2B2", "space_group": "P4/mbm", "property": "orbital make-up of the electronic states", "method": {"name": "r²SCAN, with Löwdin's projections of the states", "program": "our DFT code", "known_error": "In our tests on 61 crystals, our DFT code and VASP agreed within 0.05 eV on a centre and 1 point on a share nine times in ten, but another choice of orbitals often changes a share by 10 to 60% of itself, and typically moves a centre by 0.1 eV, or by 0.3 for an early metal's d and 0.7 for a metal's p."}, "notes": ["Our DFT code projects the states on free atoms' orbitals, made orthogonal by Löwdin's method, and our own script averages over energy, so counts and shares are approximate.", "A shell's centre is the mean energy of the middle 80% of its filled states, over all its element's atoms, and its marks are the means around their 10% and 90% points. Its count includes its share of the bonds, so a formally empty shell has one too.", "In our tests against measurement (in arXiv:1505.05245 and arXiv:2007.11150), r²SCAN put the d states of Zn and Cd 1.6 to 3.2 eV too high.", "Energies are from the Fermi level, and states are counted down to −12 eV, or −17 for Zn 3d, Al 3p and B 2p. A shell may have gaps between its marks, so its centre is a mean and needn't be a level. Weight in a distant band can pull a mark far out, and the centre too.", "Densities of states are of both spins, and are converged to about 5%, except beside narrow peaks and in dips. Those at the Fermi level are averaged over about 0.1 eV, so beside a steep edge they take in its tail.", "The rest of the states lies in shells that aren't named, such as most elements' outer s, or in no orbital, as between the atoms. Most metals' empty p shells aren't projected on, so their neighbours' counts and shares take in part of that weight.", "The remaining notes are on the crystal's structure and ground state.", "r²SCAN puts the magnetic metals Cr, Fe and Co too low in energy beside many of their compounds, so one that has been made can seem unstable, most of all where that element is among its competing phases."], "caution": "The crystal's structure or ground state is in some doubt; see the notes after the results.", "structure": {"cell": {"a": 8.48, "c": 2.784}, "sites": [["Co", "2c", 0, 0.5, 0.5], ["Co", "8j", 0.0705, 0.2186, 0.5], ["Zn", "2a", 0, 0, 0], ["Al", "4g", 0.1763, 0.6763, 0], ["B", "4g", 0.375, 0.875, 0]], "relaxed_in": "r²SCAN", "starting_structure": "a calculated one from the Alexandria database"}, "values": {"filled_shells": {"Co 3d": {"electrons_per_atom": 8.0, "centre_eV": -1.99, "lower_mark_eV": -4.7, "upper_mark_eV": -0.6}, "Zn 3d": {"electrons_per_atom": 9.9, "centre_eV": -7.41, "lower_mark_eV": -7.8, "upper_mark_eV": -6.6}, "Al 3p": {"electrons_per_atom": 2.3, "centre_eV": -4.69, "lower_mark_eV": -9.4, "upper_mark_eV": -1.5}, "B 2p": {"electrons_per_atom": 2.7, "centre_eV": -4.88, "lower_mark_eV": -8.1, "upper_mark_eV": -1.9}}, "states_at_the_fermi_level_per_eV_per_atom": 0.27, "mean_states_per_eV_per_atom_in_ranges_from_the_fermi_level": {"−1.5 to 0 eV": 1.23, "−0.3 to 0 eV": 0.4, "0 to 0.3 eV": 0.24, "0 to 1.5 eV": 0.4}, "shares_at_the_fermi_level_percent": {"Co 3d": 72, "B 2p": 9, "Al 3p": 7, "Zn 3d": 1, "the rest": 11}, "states_at_the_fermi_level_per_eV_per_atom_of_its_element": {"Co 3d": 0.39, "Zn 3d": 0.018, "Al 3p": 0.089, "B 2p": 0.12}}, "ground_state": {"method": "r²SCAN", "program": "our DFT code", "energy_above_hull_meV_per_atom": 47, "magnetic_order": "antiferromagnetic", "kind_of_order_is_decided_in_this_method": false}, "notes_on_the_results": {"notes": ["Within 1.5 eV of the Fermi level the density of states, per eV and atom and averaged over about 0.1 eV, is highest (1.87) at −1.15 eV. It stays above half of that from −1.93 to −0.48 eV, which reaches beyond those 1.5 eV. Within 1.5 eV of the Fermi level it is lowest (0.23) at +0.10 eV.", "The remaining notes are on the crystal's structure and ground state.", "The magnetic order is undecided, since the lowest states are too close to rank with confidence. DFT often gives a metal weak moments that the real one lacks, so this one's may not be real."]}, "run_times": {"this_property": ["Our DFT code, r²SCAN single point with density of states (20 atoms, 325 k-points, 1,472-point k-mesh for the density of states, spin-polarised): 2.5 min on 16 vCPUs (Intel Xeon)."]}}